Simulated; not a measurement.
{"formula": "Y6AgAl2", "space_group": "Immm", "property": "electric field gradients and quadrupole couplings", "method": {"name": "r²SCAN", "program": "dft", "known_error": "In our tests on 74 crystals, none a known magnet or with a U, 83 quadrupole couplings lay typically 10% from the measured ones, but small ones can be far off, and in four salts with nearly degenerate d orbitals Fe's Mössbauer splittings were mostly 1.6 to 3 times too large."}, "notes": ["The gradients are for atoms at rest. Vzz is the tensor's principal value of largest size. A coupling is the size of eQVzz/h, for the isotope's tabulated quadrupole moment Q (Stone, IAEA, INDC(NDS)-0833, 2021). A site's number counts its element's sites in the structure's order.", "The gradients are those of the magnetic state, whose order, uneven filling of the orbitals or slight distortion can give a site a gradient or an asymmetry that the structure's symmetry forbids. Where it makes a site's atoms differ, the largest is given. An NQR line leaves out the hyperfine field of that order, which would split it."], "caution": "Some of these results are doubtful; see the notes after them.", "values": {"sites": {"Y1": {"Vzz_1e21_V_per_m2": -3.17, "asymmetry": 0.57}, "Y2": {"Vzz_1e21_V_per_m2": 5.81, "asymmetry": 0.81}, "Y3": {"Vzz_1e21_V_per_m2": -6.48, "asymmetry": 0.64}, "Ag1": {"Vzz_1e21_V_per_m2": 5.93, "asymmetry": 0.2}, "Ag2": {"Vzz_1e21_V_per_m2": 6.77, "asymmetry": 0.4}, "Al1": {"Vzz_1e21_V_per_m2": 1.95, "asymmetry": 0.27, "Vzz_axis": "along a (towards a neighbouring Al)", "isotope": "27Al", "quadrupole_coupling_size_MHz": 6.9, "highest_NQR_line_MHz": 2.04}, "Al2": {"Vzz_1e21_V_per_m2": -0.77, "asymmetry": 0.17, "Vzz_axis": "along b", "isotope": "27Al", "quadrupole_coupling_size_MHz": 2.74, "highest_NQR_line_MHz": 0.818}}}, "structure": {"cell": {"a": 9.688, "b": 9.941, "c": 10.425}, "sites": [["Y", "8l", 0, 0.2932, 0.3244], ["Y", "8m", 0.1946, 0, 0.2527], ["Y", "8n", 0.1772, 0.268, 0], ["Ag", "2a", 0, 0, 0], ["Ag", "2c", 0.5, 0.5, 0], ["Al", "4e", 0.3587, 0, 0], ["Al", "4j", 0.5, 0, 0.3774]], "relaxed_in": "r²SCAN", "starting_structure": "a calculated one from the Alexandria database"}, "ground_state": {"method": "r²SCAN", "program": "dft", "energy_above_hull_meV_per_atom": 41, "magnetic_order": "ferromagnetic", "kind_of_order_is_decided_in_this_method": false}, "notes_on_the_results": {"notes": ["By Löwdin's projections, Al1's p orbital along the axis of Vzz holds 0.80 electrons, and the two across it 0.95 each on average; Al2's p orbital along the axis of Vzz holds 0.97 electrons, and the two across it 0.88 each on average. These counts move charge from anions to cations, so they compare only between sites with like neighbours, and to about 0.03 electron. In our tests an imbalance of under 0.2 electron followed the gradient poorly.", "At Y1, Y2, Y3, Ag1 and Ag2, a coarser mesh of k-points may change the gradient by up to a quarter, or by 0.04 × 10²¹ V/m² where it is small.", "Where the asymmetry is near 1, Vzz's sign and axis say little.", "The remaining notes are on the crystal's structure and ground state.", "The magnetic order is undecided, since the lowest states are too close to rank with confidence. DFT often gives a metal weak moments that the real one lacks, so this one's may not be real."]}, "run_times": {"this_property": ["r²SCAN single point with electric field gradients, 2 runs (18 atoms, spin-polarised): 42 s (192 k-points) and 96 s (384 k-points) on 16 vCPUs (AMD EPYC).", "r²SCAN single point (18 atoms, 192 k-points, spin-polarised): 61 s on 16 vCPUs (AMD EPYC).", "Together these used 53 vCPU-minutes."]}}